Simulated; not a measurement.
{"formula": "Li(H2SeO3)(HSeO3)", "space_group": "Pc", "property": "the gap's shift by zero-point motion and by warming, and its slope", "method": {"name": "the gap with temperature, starting from the crystal as relaxed in r²SCAN", "program": "VASP 6.6.1; our DFT code; the learned potential PET-OMAD; the learned potential PET-MAD", "settings": {"functional": "r2SCAN"}, "run_in": "r²SCAN", "by_quantity": ["band gap: r²SCAN's gap plus its shift to 300 K, by r²SCAN's harmonic phonons, and in part a learned potential's expansion of a structure that it relaxed and DFT didn't", "slope of the gap with temperature, zero-point shift of the gap: r²SCAN's harmonic phonons, and in part a learned potential's expansion of a structure that it relaxed and DFT didn't"], "in_general": "Second-order perturbation theory (Allen, Heine and Cardona, non-adiabatic) shifts the ground state's band edges by PBEsol's or r²SCAN's harmonic phonons, corrected for long polar waves. Thermal expansion comes from a learned potential, which relaxes the crystal itself, and its effect from the ground state's method. Anharmonicity, spin–orbit coupling and excitons are omitted. PBE's zero-point shifts mostly lie within 25% of measured ones (Miglio and others, 2020), and slopes are usually too gentle. A run that names no functional takes r²SCAN where the tool allows that for the crystal, and otherwise PBEsol. In our tests on 15 crystals, r²SCAN's zero-point shifts were 40% over measured ones at the median. PBEsol's shifts are ABINIT's or Quantum ESPRESSO 7.5's, with our own pseudopotentials. r²SCAN's are VASP's, from displaced supercells. Our scripts join the sums and work out α, the expansion, supercells' force constants and, outside ABINIT, the longest waves."}, "caution": "Some of these results are doubtful; see the notes after them.", "values": {"zero-point_shift_of_the_gap_with_r²SCAN's_phonons_in_meV": -871, "shift_of_the_gap_at_300_K_from_the_static_crystal's_with_r²SCAN's_phonons_in_meV": -1122, "change_of_the_gap_with_temperature_near_300_K_with_r²SCAN's_phonons_in_meV/K": -1.444, "change_of_the_gap_with_temperature_near_300_K_at_a_fixed_lattice_with_r²SCAN's_phonons_in_meV/K": -1.324, "zero-point_shift_of_the_gap_at_a_fixed_lattice_with_r²SCAN's_phonons_in_meV": -849, "shift_of_the_gap_at_300_K_at_a_fixed_lattice_with_r²SCAN's_phonons_in_meV": -1077, "band_gap_at_300_K_with_r²SCAN's_phonons_in_eV": 3.68, "Fröhlich_coupling_α_of_the_more_strongly_coupled_carrier_with_r²SCAN's_phonons": 5.0}, "structure": {"cell": {"a": 5.46, "b": 7.935, "c": 7.137, "beta": 122.91}, "sites": [["Li", "2a", 0, 0.2395, 0], ["H", "2a", 0.0072, 0.392, 0.6063], ["H", "2a", 0.4996, 0.2269, 0.5605], ["H", "2a", 0.9039, 0.1485, 0.3317], ["Se", "2a", 0.33, 0.1008, 0.7752], ["Se", "2a", 0.6149, 0.3935, 0.2282], ["O", "2a", 0.0764, 0.0247, 0.5226], ["O", "2a", 0.171, 0.2724, 0.8038], ["O", "2a", 0.4164, 0.2904, 0.3009], ["O", "2a", 0.5792, 0.2045, 0.7204], ["O", "2a", 0.8094, 0.2291, 0.1973], ["O", "2a", 0.9015, 0.4801, 0.4811]], "relaxed_in": "r²SCAN", "starting_structure": "a measured one, of the deuterated compound, from the Crystallography Open Database"}, "notes_on_the_results": {"notes": ["The gap with temperature, by the non-adiabatic theory of Allen, Heine and Cardona in VASP, with r²SCAN's electrons and harmonic phonons in the ground state's own cell. Relaxed again in this calculation, the atoms move by up to 0.03 Å. Between the ground state's band edges this calculation has a gap of 4.78 eV.", "At a fixed lattice, zero-point motion moves the valence edge (at the zone-boundary point k = (0.5, 0, 0)) by +348 meV and the conduction edge (at the zone-boundary point k = (0.5, 0.5, 0)) by −500, and so the gap by −849. At 300 K these are +423, −653 and −1077 meV.", "For comparison, the long-range field of polar phonons alone would bind a hole by 349 meV (α = 5, with ⟨√m⟩² = 2.9 electron masses), and an electron by 342 meV (α = 4.8, with ⟨√m⟩² = 2.7 electron masses). That is Fröhlich's αħω, with ε∞ = 3.0, ε₀ = 7.1 and a mean polar phonon of 70 meV. The Born charges and ε∞ are by perturbation theory in our DFT code, with r²SCAN.", "The phonons' mean energy is 82 meV. The atoms' root mean square displacements along one axis at 0 and 300 K are, in pm: H 12.6 and 15.7; Li 9.3 and 14.0; O 6.6 and 12.3; Se 4.2 and 10.0.", "The thermal expansion is by the quasi-harmonic approximation to first order, in the learned potential PET-OMAD, on a structure that the potential relaxed and DFT didn't. Put on the ground state's own cell, it changes the volume by −0.33% at 0 K and +1.10% at 300 K, by which temperature it has changed a by +1.66%, b by −0.65% and c by −0.96%. In r²SCAN that moves the gap by −22 and −45 meV, with a slope of −0.120 meV/K near 300 K. A second learned potential, PET-MAD, gives its own expansion, likewise of a structure that it relaxed, by which the gap in r²SCAN moves by −13 and −22 meV, with a slope of −0.043 meV/K. Such potentials' expansions are typically 10 to 20% off measurement, and they often err on which axis expands more.", "In all, the gap lies −871 meV from the static crystal's at 0 K, and −1122 meV at 300 K. Near 300 K it changes by −1.444 meV/K: −1.324 by vibrations and −0.120 by expansion. With r²SCAN's static gap of 4.80 eV, that leaves 3.68 eV at 300 K.", "The phonons were calculated in one supercell, of 96 atoms and with one wave vector for its electrons, and interpolated to a mesh of 16×12×10, with a correction for longer polar waves. Halving that mesh moves the shifts at 0 and 300 K by 9 and 9 meV, and the slope by 0.01 meV/K. The sum's broadening, of 20 meV, makes the polar phonons' part of the slope a tenth or two too steep. The interpolation has the atoms' dipoles but not their quadrupoles, which overstates the piezoelectric coupling to sound, and can steepen the gap's fall by a few hundredths of a meV/K."], "on_the_method": {"caveats": ["A second learned potential, PET-MAD, gives its own expansion, likewise of a structure that it relaxed, by which the gap in r²SCAN moves by −13 and −22 meV, with a slope of −0.043 meV/K. Such potentials' expansions are typically 10 to 20% off measurement, and they often err on which axis expands more."]}}, "run_times": {"this_calculation": ["Our DFT code, r²SCAN single point (24 atoms, 40 k-points): 11 s on 4 vCPUs (AMD EPYC).", "Our DFT code, r²SCAN single point, 7 runs (24 atoms, 144 k-points): 8 to 17 s each on 16 vCPUs, summing to 92 s.", "Our DFT code, r²SCAN DFPT permittivity and Born charges with their ground state (24 atoms, 40 k-points, further k-points of its own for the field's response): 16 s on 16 vCPUs (AMD EPYC).", "The learned potential PET-OMAD, relaxation, and quasi-harmonic phonons in supercells (24-atom unit cell): 2.1 min on 16 vCPUs (Intel Xeon).", "Our DFT code, r²SCAN single point with band energies, 7 runs (24 atoms, 40 k-points): from 8 s to 18 s (both of those: bands at 63 k-points) on 16 vCPUs, summing to 84 s.", "Our DFT code, r²SCAN single point with band energies, 3 runs (24 atoms, 40 k-points, bands at 5 k-points): 12 to 14 s each on 4 vCPUs (AMD EPYC), summing to 39 s.", "The learned potential PET-MAD, relaxation, and quasi-harmonic phonons in supercells (24-atom unit cell): 3.2 min on 16 vCPUs (Intel Xeon)."]}}